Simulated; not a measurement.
{"formula": "CsCeSiS4", "space_group": "Pnma", "property": "Bader charges", "method": {"name": "r²SCAN+rVV10, with Bader's analysis of the density", "program": "our DFT code", "known_error": "In our tests on over 100 crystals, our DFT code's and VASP's mean charges of an element differed by 0.01 e in the median, and by about 0.3 e at most, in perchlorates, where our DFT code's match a calculation with all the electrons."}, "notes": ["A Bader charge is not an oxidation state: in a salt it's usually smaller, and in an alloy it also counts how the atoms share the space.", "Our own script averages the atoms' charges, and gives any maximum of the density on a bond between two like atoms of a non-metal or metalloid to those atoms.", "The remaining notes are on the crystal's structure and ground state.", "r²SCAN leaves the 4f electron of trivalent Ce at the Fermi level, which can make an insulator a metal. A partly filled 4f shell has several states in r²SCAN, and a calculation can end in one that is up to 0.1 eV per atom above the lowest.", "r²SCAN+rVV10 can choose the wrong magnetic order, or give one to a crystal that really has none."], "caution": "The crystal's structure or ground state is in some doubt; see the notes after the results.", "values": {"mean_charges_e": {"Cs": 0.84, "Ce": 1.93, "Si": 2.7, "S": -1.37}, "mean_basin_volumes_Å3": {"Cs": 38.1, "Ce": 20.2, "Si": 5.4, "S": 31.9}}, "structure": {"cell": {"a": 17.785, "b": 6.665, "c": 6.46}, "sites": [["Cs", "4c", 0.217, 0.25, 0.0082], ["Ce", "4c", 0.4769, 0.25, 0.2118], ["Si", "4c", 0.4124, 0.25, 0.7152], ["S", "4c", 0.0283, 0.25, 0.8676], ["S", "4c", 0.3421, 0.25, 0.4539], ["S", "8d", 0.1056, 0.4988, 0.4114]], "relaxed_in": "r²SCAN+rVV10", "starting_structure": "a calculated one from the Materials Project"}, "ground_state": {"method": "r²SCAN+rVV10", "program": "our DFT code", "energy_above_hull_meV_per_atom": 0, "magnetic_order": "ferromagnetic", "kind_of_order_is_decided_in_this_method": false}, "notes_on_the_results": {"notes": ["The remaining notes are on the crystal's structure and ground state.", "The magnetic order is undecided, since the lowest states are too close to rank with confidence.", "Beside the open 4f shell of trivalent Ce, the gap in r²SCAN+rVV10 usually opens at the 4f levels, and one of this size was typically a third of HSE06's in our tests."]}, "run_times": {"this_property": ["Our DFT code, r²SCAN+rVV10 single point with Bader charges (28 atoms, 60 k-points, spin-polarised): 2.2 min on 16 vCPUs (AMD EPYC)."]}}